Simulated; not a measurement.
{"material": "amorphous Hf₇₅Sr₁₉Al₆ oxynitride with 28% N", "nominal_atomic_percent": {"Al": 2.34, "Hf": 29.28, "N": 17.07, "O": 43.89, "Sr": 7.42}, "how_its_cells_were_made": "The learned potential PET-MAD-S 1.6 cooled 6 melts of about 102 atoms (starting temperature 4400 to 4500 K) at 98 to 99 K/ps, with its pressure corrected to DFT's, to 45% of their starting temperature, and then to 300 K in a few ps. VASP, in r²SCAN+rVV10 without spin, then relaxed each glass's atoms and volume at 0 K. Springs kept the hot anions from pairing. So fast a quench leaves more disorder than a real glass has, and the composition may really crystallise or unmix.", "cell": "Number 5 of 6. One cell's values scatter about the glass's.", "atoms_in_the_cell": {"Al": 2, "Hf": 31, "N": 18, "O": 46, "Sr": 8}, "structure": {"method": "A learned potential's quench, last relaxed in r²SCAN+rVV10 by our DFT code.", "cubic_cell_side_angstrom": 11.239, "positions_angstrom": {"Al": [[4.75, 4.17, 4.28], [6.79, 6.15, 2.54]], "Hf": [[6.77, 9.43, 7.36], [8.34, 4.19, 5.4], [1.18, 4.1, 4.6], [3.03, 3.31, 10.56], [2.73, 6.3, 10.82], [4.05, 9.51, 10.61], [8.68, 10.28, 10.38], [7.66, 7.19, 10.56], [1.15, 1.79, 7.29], [4.21, 0.5, 7.91], [0.94, 8.77, 9.9], [8.07, 9.29, 4.24], [5.86, 4.53, 10.73], [2.82, 9.26, 2.36], [0.11, 0.53, 3.97], [2.72, 8.76, 7.58], [3.41, 1.56, 4.55], [6.46, 9.38, 1.38], [2.33, 7.27, 4.97], [8.38, 1.08, 3.25], [10.28, 6.04, 3.48], [2.96, 5.72, 2.49], [10.73, 5.53, 11.0], [6.15, 2.43, 6.29], [9.81, 2.34, 10.17], [0.33, 2.83, 1.76], [8.3, 4.02, 1.64], [8.24, 4.63, 8.48], [5.04, 6.99, 8.89], [4.29, 9.92, 5.22], [6.54, 1.33, 9.74]], "N": [[0.98, 4.76, 2.61], [1.52, 2.18, 4.02], [2.21, 9.19, 5.68], [6.72, 5.77, 9.33], [9.55, 10.67, 3.89], [10.19, 1.95, 2.99], [3.11, 7.85, 9.55], [8.55, 0.88, 9.56], [3.07, 5.22, 4.55], [4.53, 9.88, 1.31], [5.76, 8.22, 10.5], [4.12, 5.16, 9.64], [7.93, 3.08, 7.25], [6.25, 4.34, 5.4], [8.28, 5.19, 3.36], [10.04, 3.82, 0.67], [7.1, 5.6, 0.8], [4.53, 9.72, 7.38]], "O": [[0.81, 7.14, 11.01], [6.22, 9.24, 5.28], [10.66, 9.86, 10.57], [2.15, 10.26, 8.91], [7.5, 3.27, 10.21], [8.04, 9.04, 9.03], [8.8, 5.59, 6.8], [1.2, 3.7, 6.72], [10.09, 4.2, 9.22], [11.24, 0.6, 6.05], [3.58, 4.71, 0.85], [3.49, 6.92, 6.89], [6.91, 11.04, 0.06], [2.08, 9.55, 0.33], [11.09, 1.58, 8.76], [5.2, 5.51, 3.05], [6.88, 7.9, 2.87], [2.72, 0.8, 6.52], [2.13, 2.3, 0.76], [5.0, 2.63, 10.89], [10.38, 4.38, 4.82], [5.11, 0.63, 5.73], [2.6, 2.14, 8.89], [3.63, 10.99, 3.61], [4.47, 2.7, 3.28], [4.15, 3.01, 5.73], [9.54, 7.87, 4.01], [6.27, 7.52, 7.42], [8.33, 8.76, 0.59], [4.57, 0.13, 9.92], [3.99, 8.26, 3.96], [1.66, 7.55, 3.04], [3.33, 7.31, 1.22], [7.81, 1.96, 4.93], [10.14, 6.46, 1.52], [5.29, 2.3, 8.17], [0.48, 6.55, 5.25], [1.1, 10.41, 2.82], [7.39, 2.3, 1.9], [10.78, 1.41, 0.35], [7.07, 10.64, 2.86], [8.49, 9.65, 6.25], [1.4, 4.7, 10.36], [6.52, 0.15, 8.02], [0.63, 8.09, 8.04], [9.44, 6.55, 9.85]], "Sr": [[9.02, 0.81, 7.06], [11.13, 5.74, 7.49], [5.1, 1.15, 1.62], [5.66, 6.83, 5.26], [10.69, 8.88, 1.79], [3.46, 4.45, 7.33], [10.87, 9.02, 5.93], [1.38, 0.5, 10.62]]}}, "density": {"method": "The volume that VASP's r²SCAN+rVV10 gave after the learned potential's quench.", "known_error": "It was 4% from the measured density (root mean square) in 45 oxide glasses and dense films.", "g_per_cm3": 8.51}, "thermal_conductivity": {"method": "Calculated by the harmonic theory of Allen and Feldman, in r²SCAN+rVV10 without spin, by our plane-wave PAW DFT code. That relaxed the cell's atoms again at its volume, to 0.003 eV/Å, and found its force constants by perturbation theory, at 500 eV and Γ. They were interpolated to 4×4×4 wavevectors, with the long-ranged forces of the Born charges. A mode's diffusivity sums its couplings to the others by the heat flux, and we gave that sum's delta function a Gaussian's standard deviation of 1 meV, which is four spacings of the lower half of the modes. The modes have Bose–Einstein statistics, and the structure is frozen at every temperature. Anharmonicity, the long free paths of sound waves, any electrons' heat and a film's interfaces are left out.", "known_error": "It usually reads low, and it failed its check on films. For about 55 bulk oxide glasses at room temperature, it gave a median 0.8 of the measured value, and 0.65 to 1.1 for eight in ten. About a quarter of those were measured as diffusivities, which we multiplied by our own heat capacities. For 19 oxide and nitride films the median was 0.8 too, but that range was 0.5 to 1.6, and it predicted the changes between one laboratory's films no better than assuming none. In–Zn and In–Ga–Zn oxides read 0.45 to 0.75, and no oxide of Hf or Zr could be checked. Other temperatures are nearly unchecked, and the cold values can be much lower still, as Si₃N₄'s was at 100 K.", "at_300_k_w_per_m_k": 0.738, "along_x_y_and_z_at_300_k_w_per_m_k": [0.77, 0.72, 0.724], "by_temperature_w_per_m_k": {"100 K": 0.392, "150 K": 0.521, "200 K": 0.618, "250 K": 0.688, "300 K": 0.738, "400 K": 0.8, "500 K": 0.835, "600 K": 0.856}}, "dielectric_response": {"method": "Perturbation theory in r²SCAN+rVV10 by our DFT code, on a shifted 2×2×2 mesh, with the ions' part from the harmonic modes at Γ. One soft mode can dominate that part in a cell.", "known_error": "These weren't themselves checked against measurements. In 356 oxide cells both constants were a median 2% above those of a method in VASP, whose static constant erred by about 25% against measured oxides. That one was 1.6 to 1.8 times too high for five of nine films with much La or Zr, and only 0.4 to 0.6 of the four highest measured constants, those of Nb₂O₅, SrTa₂O₆, LaLuO₃ and a bismuth borate.", "electronic_dielectric_constant": 4.8, "static_dielectric_constant": 21.0, "mean_born_charges_e": {"Al": 2.77, "Hf": 4.67, "N": -3.09, "O": -2.52, "Sr": 2.64}}, "run_times": ["r²SCAN+rVV10 relaxation, perturbation theory with a field and Allen–Feldman sums in our DFT code (105 atoms): 1,080 s on 16 vCPUs (AMD EPYC)."]}